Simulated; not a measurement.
{"formula": "SnB2S4", "space_group": "Cccm", "property": "refractive index and optical absorption", "method": {"name": "r²SCAN by independent particles, moved to HSE06's gap, without excitons, local fields, phonons or spin–orbit coupling", "program": "dft", "known_error": "In our tests on 54 crystals with direct gaps over 1.2 eV, it missed the refractive index measured below the gap by 3% on average, while Abbe numbers were about a quarter too high, and absorption near the edge was often only half the measured."}, "notes": ["The onsets share the error of HSE06's gap. In our tests on 150 semiconductors to which it gave 1 to 4 eV, HSE06 missed the measured gap by 0.3 eV on average, and was up to about 1 eV too narrow in ionic ones.", "Coordinates of k are in the reciprocal axes of the conventional cell.", "The remaining notes are on the crystal's structure and ground state.", "The gap in r²SCAN is typically 20 to 30% too narrow, by our tests."], "structure": {"cell": {"a": 5.167, "b": 10.068, "c": 10.076}, "sites": [["Sn", "4a", 0, 0, 0.25], ["B", "8l", 0.0004, 0.2542, 0], ["S", "8k", 0.25, 0.25, 0.1428], ["S", "8l", 0.2439, 0.8923, 0]], "relaxed_in": "r²SCAN", "starting_structure": "a calculated one, made by putting other elements into a structure from the Materials Project or the Crystallography Open Database and relaxing it with the learned potential PET-OMat"}, "values": {"refractive_index_at_long_wavelengths": 2.74, "electronic_permittivity": 7.5, "refractive_index_at_589_nm": 2.99, "refractive_index_at_589_nm_by_polarisation": {"along a": 2.88, "along b": 3.07, "along c": 3.02}, "birefringence_at_long_wavelengths": 0.109, "birefringence_at_589_nm": 0.188, "abbe_number": null, "onset_of_direct_absorption_at_1_per_μm_eV": 2.87, "onset_above_band_gap_eV": 0.5, "onset_of_direct_absorption_at_10_per_μm_eV": 3.13, "direct_absorption_at_589_nm_per_μm": 0, "efficiency_of_an_ideal_solar_cell_0.5_μm_thick_by_direct_absorption_percent": 6.2}, "ground_state": {"method": "r²SCAN", "program": "dft", "energy_above_hull_meV_per_atom": 47, "magnetic_order": "none"}, "notes_on_the_results": {"notes": ["Every transition is moved up by 0.48 eV, which makes the least direct gap 2.49 eV, as in HSE06. The band gap in HSE06 is 2.37 eV, and without phonons nothing is absorbed between the two.", "The transition across r²SCAN's least direct gap, at a point near k = (0.39, 0.33, 0), is weak: its Kane energy 2|p|²/m is 0.04 eV, as a mean over polarisations (0.00 along a, 0.00 along b and 0.11 along c). The first transition at that point whose mean Kane energy is 1 eV or more lies 0.87 eV higher.", "Direct absorption that is under 1 per μm, but can still matter in a thick piece, begins at the least direct gap of 2.49 eV.", "Some polarisation reaches 1 per μm at 2.77 eV, and at 3.07 eV all of them do, a spread of 0.29 eV. By axis, it is first reached at 3.07 eV along a, 2.98 eV along b and 2.77 eV along c.", "Up to 9 eV, the mean ε₂, smoothed, has peaks of 8.7 at 3.5 eV, 11 at 4.2 eV, 9.1 at 5.4 eV and 6.9 at 7.7 eV.", "The mean index rises by 0.2599 from 656 to 486 nm, for an Abbe number of 7.7, which doesn't count, since the crystal absorbs at or near those wavelengths.", "Sunlight (AM1.5G) offers 8.0 mA/cm² above the band gap of 2.37 eV, of which a film 500 nm thick on a mirror, with no reflection at its front, absorbs 3.3 by direct transitions. With only the radiative loss of a perfect absorber with that gap, a film's efficiency would be 6.2%.", "Spin–orbit coupling, which is left out, narrows the band gap by 0.05 eV, but hardly changes the least direct one.", "The remaining notes are on the crystal's structure and ground state.", "Another structure of this formula, one built by analogy with a form of SrB₂S₄, in space group P2_1/c, lies 27 meV per atom below the crystal."]}, "run_times": {"this_property": ["HSE06 single point with band energies (14 atoms, 75 k-points, bands at 6 k-points): 63 s on 16 vCPUs (AMD EPYC).", "r²SCAN single point with independent-particle optics, 2 runs (14 atoms, 81 k-points): 16 s (1 k-point for the optics, 23 empty bands) and 4.1 min (52 empty bands) on 4 vCPUs (AMD EPYC).", "Together these used 34 vCPU-minutes."]}}